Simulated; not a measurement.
{"case": "Zn in place of Ga at the interface of Pd(001) on GaAs(001)", "method": "The results below are calculated by density functional theory, and not measured. Each follows the name of its functional. The learned potential PET-MAD relaxed 66 starting structures. From its lowest and displacements of the best, r²SCAN in our DFT code (PAW, 500 eV, Gaussian smearing of 0.1 eV) relaxed 13 to 0.02 eV/Å on a shifted 3×3 k-mesh, and gave the listed sites' values on 5×5. The slab has a dipole correction. Its two ends are held, at the distance that PET-MAD's relaxation or else the clean cell gave, unless r²SCAN's stress across it was over 0.3 GPa and so reset that. HSE06, also in our DFT code, ran on the whole cell at r²SCAN's structures. Its value is its difference from r²SCAN on 2×2, added to r²SCAN's. Taking that on 2×2 with another shift instead moves the energies and shifts that are given by up to 0.02 eV. For 2 of HSE06's sites our DFT code warned that a state with a gap or unpaired electrons might lie lower, which wasn't pursued. Band edges are the bulk crystal's in the same functional, placed in the cell by the potential at its atoms. For the lower density, only each region's lowest site, and any undistorted rival of a distorted one, were relaxed again by r²SCAN in a wider cell, with spin where they had it and values on 3×3. The meshes leave a change of under about 0.03 eV between the densities unresolved. A site has spin only where a moment is given. Nothing has spin–orbit coupling.", "check_against_measurements": "Too few measurements were found to check this method on compounds: r²SCAN missed 5 measured shifts of the barrier, all but one by hydrogen at an unknown density, by 0.06 eV (root mean square), against 0.14 eV for guessing no change. At contacts on Si and Ge the same method failed its checks of both segregation energies and shifts. No measurement tested a segregation or partition energy at a contact on a compound, which site is lowest, the barriers themselves, or any value in HSE06 or at the lower density.", "numerical_checks": "In 24 cases at contacts, r²SCAN single points in VASP came within 0.08 eV of our DFT code's for one segregation energy each and any shift, and a finer k-mesh moved those by up to 0.04 eV. A longer search found no lower site for that energy but for a form of Se in Si that only a dense sheet can take. A slab thinner by a fifth moved four dopants' energies at one contact by up to 0.07 eV from the semiconductor's interior and 0.13 eV from the metal's.", "limits": "This is one ordered interface at 0 K, with one dopant atom in each cell. It has no steps, dislocations, vacancies, clusters or second phases, which can dominate a real sample, and nothing tests whether so much of the dopant would dissolve.", "interface": "Calculated figures here are r²SCAN's, unless another method is named. Pd (fcc, space group Fm-3m, with a = 3.91 Å before straining) is laid with its (001) face on GaAs(001), and its [1 0 0] direction along the semiconductor's [1 1 0]. The semiconductor has r²SCAN's own lattice, and the contact is strained to fit it, by +2.5% both along that direction and across it. This orientation was picked because it fits a small cell, and needn't be the one in which a real film grows. The GaAs ends in a plane of 4 Ga. The next plane has 8 Pd, and the one over it 8 Pd. The bonds from the semiconductor to the contact, up to 1.2 times the sum of the covalent radii, are 16 Ga–Pd of 2.49 to 2.51 Å and 2 As–Pd of 2.73 Å. The slab has 30 Å of the semiconductor under 15 Å of the contact. The contact's far face is held on the strained crystal's sites, and is bare. The clean slab is calculated without spin, though r²SCAN would give the contact moments of up to 0.5 μB an atom, which the real metal lacks. Hydrogen closes 6 of the 8 bonds of the semiconductor's far face, and lone pairs fill the rest. The learned potential PET-MAD searched over where each crystal ends and how the two lie, with single atoms of Pd added or removed, and r²SCAN relaxed 3 of its lowest structures. The lowest that stayed abrupt was taken, with chemical potentials in the middle of their range. Short anneals with that potential then found no lower arrangement of the same atoms. The search may have missed a lower structure, and kept only abrupt ones, so any mixing or further reaction of the two crystals is left out. The structure wasn't compared with a measured one.", "definitions": "The segregation energy is that of the cell with Zn on the lowest site found at the interface, less that with it on the lowest found in one side's interior, both in place of Ga. It is negative where the dopant prefers the interface, which reaches from about 3.9 Å under the boundary to 3.6 Å over it. The boundary is the height at which GaAs, below, meets Pd. The energies in sites count from that lowest site at the interface. Every cell is neutral and has one dopant, so in an interior too the dopants form a sheet. Its carriers can pass to the other side, 1 to 2 nm away, so that reference isn't a bulk crystal's at a set Fermi level. The shift is the doped cell's barrier for electrons less the clean cell's, from the electrostatic potential at the deep atoms of each side, so that it includes any band bending in the first 1 to 2 nm. The barrier for holes changes by as much the other way. A barrier lies between the Fermi level and a band edge of bulk GaAs, and is negative where the Fermi level is in that band. It wasn't tried in place of As or Pd or as an interstitial, where it may lie lower.", "warnings": ["HSE06 had a coarse k-mesh here, on which other contacts' shifts were up to about 0.1 eV off.", "Some of these results are doubtful; see the notes after them."], "dopant_density_in_1e14_per_cm2": 1.56, "segregation_energy_eV": {"from the interior of GaAs": {"r2SCAN": -0.45, "HSE06": -0.55}}, "electron_barrier_shift_eV": {"r2SCAN": 0.3, "HSE06": 0.38}, "lowest_site_at_the_interface": {"relaxed_in": "r2SCAN", "place": "the third atomic layer of GaAs", "sort": "in place of Ga", "height_over_the_boundary_A": -3.6, "neighbours": "4 As at 2.42 to 2.44 Å", "replaces_atom": 80}, "barriers_eV": {"r2SCAN": {"clean": {"for electrons": 0.55, "for holes": 0.41}, "doped": {"for electrons": 0.85, "for holes": 0.11}}, "HSE06": {"clean": {"for electrons": 0.79, "for holes": 0.56}, "doped": {"for electrons": 1.17, "for holes": 0.18}}}, "at_a_lower_density_in_r2SCAN": {"dopant_density_in_1e14_per_cm2": 0.78, "segregation_energy_eV": {"from the interior of GaAs": -0.38}, "electron_barrier_shift_eV": 0.16, "neighbours_at_the_interface": "4 As at 2.44 to 2.45 Å"}, "sites": [{"relaxed_in": "r2SCAN", "place": "the interior of GaAs", "sort": "in place of Ga", "height_over_the_boundary_A": -14.9, "neighbours": "4 As at 2.43 Å", "replaces_atom": 61, "counts_as_the_interface": false, "energy_eV": {"r2SCAN": 0.45, "HSE06": 0.55}, "raises_the_upper_ends_levels_against_the_lowers_by_eV": {"r2SCAN": -0.46}}, {"relaxed_in": "r2SCAN", "place": "the seventh atomic layer of GaAs", "sort": "in place of Ga", "height_over_the_boundary_A": -9.3, "neighbours": "4 As at 2.42 to 2.44 Å", "replaces_atom": 65, "counts_as_the_interface": false, "energy_eV": {"r2SCAN": 0.33}, "raises_the_upper_ends_levels_against_the_lowers_by_eV": {"r2SCAN": -0.41}}, {"relaxed_in": "r2SCAN", "place": "the third atomic layer of GaAs", "sort": "in place of Ga", "height_over_the_boundary_A": -3.6, "neighbours": "4 As at 2.42 to 2.44 Å", "replaces_atom": 80, "counts_as_the_interface": true, "energy_eV": {"r2SCAN": 0.0, "HSE06": 0.0}, "electron_barrier_shift_eV": {"r2SCAN": 0.3, "HSE06": 0.38}}, {"relaxed_in": "r2SCAN", "place": "the first atomic layer of GaAs", "sort": "in place of Ga", "height_over_the_boundary_A": -0.9, "neighbours": "2 As at 2.40 Å and 4 Pd at 2.51 to 2.60 Å", "replaces_atom": 82, "counts_as_the_interface": true, "energy_eV": {"r2SCAN": 0.16}, "electron_barrier_shift_eV": {"r2SCAN": 0.0}}], "change_in_an_electrons_potential_energy": {"about": "In r²SCAN, with the dopant on that lowest site: the median over the other atoms in slices of 4 Å, against the deep atoms of GaAs.", "height_over_the_boundary_A": [-30, -26, -22, -18, -14, -10, -6, -2, 2, 6, 9, 14], "eV": [0.0, 0.0, 0.0, 0.0, 0.01, 0.02, 0.04, -0.17, -0.29, -0.31, -0.3, -0.3]}, "structures": {"about": "Cartesian positions in Å, both relaxed in r²SCAN. The doped one has the lowest site at the interface, and began from PET-MAD's relaxed structure. Atoms count from 1.", "cell": [[8.0141, 0.0, 0.0], [0.0, 8.0141, 0.0], [0.0, 0.0, 60.3954]], "boundary_z": 38.11, "held_atoms": [1, 2, 8, 9, 15, 16, 22, 23, 29, 30, 31, 32, 33, 34, 123, 124, 129, 130, 135, 136, 141, 142, 147, 148, 153, 154, 159, 160, 165, 166], "clean": ["As 1.993 0.056 7.398", "Ga 4.170 4.029 9.005", "As 3.997 6.028 10.418", "Ga 6.000 1.987 11.835", "As 6.000 4.011 13.237", "Ga 8.012 0.005 14.670", "As 8.003 2.008 16.088", "As 1.992 3.876 7.787", "Ga 3.823 0.022 9.005", "As 3.997 2.021 10.418", "Ga 6.000 6.035 11.837", "As 6.000 0.005 13.268", "Ga 7.995 4.012 14.670", "As 8.003 6.015 16.088", "As 6.001 7.883 7.787", "Ga 7.829 4.029 9.005", "As 8.004 6.028 10.418", "Ga 1.993 2.028 11.837", "As 1.993 4.012 13.269", "Ga 3.988 0.005 14.670", "As 3.997 2.009 16.088", "As 6.000 4.062 7.398", "Ga 0.164 0.022 9.005", "As 8.004 2.021 10.418", "Ga 1.993 5.994 11.836", "As 1.993 0.004 13.238", "Ga 4.006 4.012 14.670", "As 3.997 6.016 16.088", "H 1.991 6.561 7.277", "H 1.995 4.652 6.500", "H 1.991 2.508 7.155", "H 6.002 6.514 7.157", "H 6.001 0.644 6.500", "H 6.000 2.554 7.277", "Ga 1.993 6.013 17.504", "As 1.993 0.005 18.920", "Ga 3.997 4.012 20.340", "As 3.995 6.015 21.758", "Ga 6.001 2.008 23.172", "As 6.001 4.011 24.589", "Ga 8.000 0.004 26.012", "As 7.997 2.008 27.430", "Ga 1.994 6.014 28.832", "As 1.994 0.004 30.244", "Ga 3.975 4.011 31.685", "Ga 1.993 2.011 17.505", "As 1.993 4.012 18.924", "Ga 3.995 0.005 20.340", "As 3.995 2.008 21.758", "Ga 6.001 6.015 23.173", "As 6.001 0.004 24.589", "Ga 7.999 4.011 26.012", "As 7.997 6.015 27.430", "Ga 1.994 2.008 28.832", "As 1.994 4.011 30.244", "Ga 3.975 0.004 31.685", "Ga 6.000 6.018 17.506", "As 6.000 0.005 18.926", "Ga 8.004 4.012 20.340", "As 8.006 6.015 21.758", "Ga 1.994 2.008 23.179", "As 1.994 4.011 24.599", "Ga 4.002 0.004 26.012", "As 4.005 2.008 27.430", "Ga 6.001 6.015 28.863", "As 6.001 0.004 30.288", "Ga 0.013 4.011 31.685", "Ga 6.000 2.006 17.506", "As 6.000 4.012 18.922", "Ga 8.006 0.005 20.340", "As 8.006 2.008 21.758", "Ga 1.994 6.015 23.179", "As 1.994 0.004 24.598", "Ga 4.002 4.011 26.012", "As 4.005 6.015 27.430", "Ga 6.001 2.008 28.863", "As 6.001 4.011 30.288", "Ga 0.013 0.004 31.685", "As 3.958 6.014 33.103", "Ga 6.001 2.007 34.446", "As 6.001 4.011 35.834", "Ga 7.901 0.003 37.393", "Pd 1.994 4.010 38.749", "Pd 0.041 4.011 40.828", "Pd 6.001 4.011 42.706", "Pd 7.985 2.007 38.900", "Pd 6.001 2.007 40.862", "Pd 3.982 2.007 42.709", "As 3.958 2.007 33.103", "Ga 6.001 6.014 34.446", "As 6.001 0.004 35.834", "Ga 7.901 4.011 37.393", "Pd 1.994 0.004 38.749", "Pd 0.041 0.004 40.828", "Pd 6.001 0.004 42.706", "Pd 7.985 6.014 38.901", "Pd 6.001 6.014 40.862", "Pd 3.982 6.014 42.709", "As 0.030 6.014 33.103", "Ga 1.994 2.007 34.602", "As 1.994 4.011 36.028", "Ga 4.101 0.003 37.393", "Pd 6.001 4.011 38.994", "Pd 3.948 4.011 40.828", "Pd 1.994 4.011 42.726", "Pd 4.018 2.007 38.900", "Pd 1.994 2.007 40.792", "Pd 0.006 2.007 42.709", "As 0.030 2.007 33.103", "Ga 1.994 6.014 34.602", "As 1.994 0.004 36.028", "Ga 4.101 4.011 37.393", "Pd 6.001 0.004 38.994", "Pd 3.948 0.004 40.828", "Pd 1.994 0.004 42.726", "Pd 4.018 6.014 38.901", "Pd 1.994 6.014 40.792", "Pd 0.006 6.014 42.709", "Pd 8.005 4.010 44.576", "Pd 6.001 4.010 46.434", "Pd 4.000 4.010 48.311", "Pd 1.995 4.010 50.174", "Pd 8.005 4.010 52.024", "Pd 6.000 4.010 53.895", "Pd 6.001 2.007 44.566", "Pd 4.003 2.007 46.442", "Pd 1.994 2.007 48.308", "Pd 8.005 2.006 50.171", "Pd 6.001 2.006 52.024", "Pd 3.997 2.006 53.895", "Pd 8.005 0.003 44.576", "Pd 6.001 0.003 46.434", "Pd 4.000 0.003 48.311", "Pd 1.995 0.003 50.174", "Pd 8.005 0.003 52.024", "Pd 6.000 0.003 53.895", "Pd 6.001 6.014 44.566", "Pd 4.003 6.014 46.442", "Pd 1.994 6.014 48.308", "Pd 8.005 6.014 50.171", "Pd 6.001 6.013 52.024", "Pd 3.997 6.013 53.895", "Pd 3.998 4.010 44.576", "Pd 1.994 4.010 46.443", "Pd 8.003 4.010 48.311", "Pd 6.002 4.010 50.176", "Pd 3.998 4.010 52.024", "Pd 1.993 4.010 53.895", "Pd 1.994 2.007 44.590", "Pd 8.000 2.007 46.442", "Pd 6.002 2.007 48.309", "Pd 3.998 2.006 50.171", "Pd 1.994 2.006 52.024", "Pd 8.004 2.006 53.895", "Pd 3.998 0.003 44.576", "Pd 1.994 0.003 46.443", "Pd 8.003 0.003 48.311", "Pd 6.002 0.003 50.176", "Pd 3.998 0.003 52.024", "Pd 1.993 0.003 53.895", "Pd 1.994 6.014 44.590", "Pd 8.000 6.014 46.442", "Pd 6.002 6.014 48.309", "Pd 3.998 6.014 50.171", "Pd 1.994 6.013 52.024", "Pd 8.004 6.013 53.895"], "doped": ["As 1.993 0.056 7.446", "Ga 4.170 4.029 9.052", "As 3.997 6.028 10.467", "Ga 6.000 1.988 11.886", "As 6.000 4.012 13.290", "Ga 8.012 0.006 14.724", "As 8.004 2.010 16.143", "As 1.992 3.876 7.834", "Ga 3.823 0.022 9.053", "As 3.997 2.021 10.467", "Ga 6.000 6.035 11.888", "As 6.000 0.006 13.321", "Ga 7.995 4.013 14.724", "As 8.004 6.017 16.143", "As 6.001 7.883 7.835", "Ga 7.829 4.029 9.053", "As 8.003 6.028 10.467", "Ga 1.993 2.028 11.887", "As 1.993 4.012 13.321", "Ga 3.988 0.006 14.724", "As 3.997 2.010 16.143", "As 6.000 4.062 7.445", "Ga 0.164 0.022 9.053", "As 8.004 2.021 10.467", "Ga 1.993 5.995 11.886", "As 1.993 0.005 13.290", "Ga 4.005 4.013 14.724", "As 3.997 6.017 16.143", "H 1.991 6.561 7.325", "H 1.995 4.652 6.548", "H 1.991 2.508 7.202", "H 6.002 6.514 7.204", "H 6.001 0.644 6.547", "H 6.000 2.554 7.325", "Ga 1.993 6.014 17.561", "As 1.994 0.006 18.979", "Ga 3.998 4.013 20.400", "As 3.998 6.016 21.820", "Ga 6.001 2.009 23.238", "As 6.001 4.011 24.659", "Ga 8.005 0.007 26.078", "As 8.006 2.009 27.501", "Ga 1.993 6.016 28.909", "As 1.993 -0.006 30.337", "Ga 3.997 3.997 31.758", "Ga 1.993 2.012 17.562", "As 1.994 4.014 18.983", "Ga 3.996 0.005 20.400", "As 3.997 2.009 21.819", "Ga 6.001 6.016 23.241", "As 6.001 0.007 24.659", "Ga 8.004 4.010 26.078", "As 8.002 6.016 27.494", "Ga 1.993 2.009 28.929", "As 1.993 4.024 30.338", "Ga 3.997 0.021 31.758", "Ga 6.000 6.019 17.562", "As 6.001 0.006 18.983", "Ga 8.003 4.013 20.400", "As 8.004 6.016 21.820", "Ga 1.993 2.009 23.238", "As 1.994 4.012 24.658", "Ga 3.996 0.007 26.078", "As 3.994 2.009 27.501", "Ga 5.999 6.016 28.915", "As 6.000 0.003 30.334", "Ga -0.011 3.997 31.757", "Ga 6.000 2.007 17.562", "As 6.001 4.013 18.979", "Ga 8.005 0.005 20.400", "As 8.004 2.009 21.819", "Ga 1.994 6.016 23.239", "As 1.994 0.006 24.658", "Ga 3.997 4.010 26.078", "As 3.997 6.016 27.493", "Ga 6.000 2.008 28.918", "As 6.000 4.014 30.334", "Ga -0.011 0.021 31.757", "As 4.027 6.016 33.181", "Zn 6.002 2.013 34.594", "As 6.000 3.983 36.035", "Ga 8.040 -0.002 37.394", "Pd 1.994 4.009 38.895", "Pd -0.026 4.010 40.834", "Pd 6.000 4.010 42.723", "Pd 8.008 2.008 38.916", "Pd 6.000 2.008 40.811", "Pd 4.004 2.007 42.706", "As 4.036 2.009 33.178", "Ga 5.998 6.019 34.680", "As 6.001 0.041 36.035", "Ga 8.039 4.015 37.395", "Pd 1.994 0.008 38.896", "Pd -0.027 0.005 40.834", "Pd 6.000 0.005 42.723", "Pd 8.014 6.015 38.920", "Pd 6.000 6.015 40.819", "Pd 4.002 6.014 42.707", "As -0.045 6.016 33.180", "Ga 1.993 2.008 34.473", "As 1.993 3.997 35.933", "Ga 3.961 -0.001 37.393", "Pd 6.000 4.020 38.817", "Pd 4.013 4.010 40.834", "Pd 1.994 4.010 42.714", "Pd 3.993 2.008 38.915", "Pd 1.993 2.008 40.836", "Pd -0.017 2.007 42.706", "As -0.050 2.009 33.176", "Ga 1.991 6.015 34.536", "As 1.993 0.019 35.932", "Ga 3.961 4.014 37.394", "Pd 6.000 -0.002 38.816", "Pd 4.013 0.005 40.834", "Pd 1.994 0.005 42.714", "Pd 3.987 6.015 38.918", "Pd 1.994 6.015 40.838", "Pd -0.015 6.014 42.706", "Pd 8.006 4.010 44.576", "Pd 6.001 4.010 46.437", "Pd 3.997 4.010 48.310", "Pd 1.994 4.010 50.176", "Pd 8.005 4.010 52.024", "Pd 6.000 4.010 53.895", "Pd 6.001 2.007 44.583", "Pd 3.997 2.007 46.443", "Pd 1.994 2.007 48.309", "Pd 8.004 2.006 50.171", "Pd 6.001 2.006 52.024", "Pd 3.997 2.006 53.895", "Pd 8.006 0.004 44.576", "Pd 6.001 0.003 46.437", "Pd 3.997 0.003 48.310", "Pd 1.994 0.003 50.176", "Pd 8.005 0.003 52.024", "Pd 6.000 0.003 53.895", "Pd 6.001 6.014 44.583", "Pd 3.996 6.014 46.443", "Pd 1.994 6.014 48.308", "Pd 8.005 6.013 50.171", "Pd 6.001 6.013 52.024", "Pd 3.997 6.013 53.895", "Pd 3.995 4.010 44.576", "Pd 1.994 4.010 46.436", "Pd 8.005 4.010 48.310", "Pd 6.001 4.010 50.175", "Pd 3.998 4.010 52.024", "Pd 1.993 4.010 53.895", "Pd 1.994 2.007 44.576", "Pd 8.005 2.007 46.443", "Pd 6.001 2.007 48.308", "Pd 3.998 2.006 50.171", "Pd 1.994 2.006 52.024", "Pd 8.004 2.006 53.895", "Pd 3.995 0.004 44.576", "Pd 1.994 0.003 46.436", "Pd 8.005 0.003 48.310", "Pd 6.001 0.003 50.175", "Pd 3.998 0.003 52.024", "Pd 1.993 0.003 53.895", "Pd 1.994 6.014 44.575", "Pd 8.005 6.014 46.443", "Pd 6.001 6.014 48.308", "Pd 3.998 6.013 50.171", "Pd 1.994 6.013 52.024", "Pd 8.004 6.013 53.895"]}, "notes_on_the_results": {"warnings": ["In r²SCAN a site about halfway to the interior of GaAs differs from the like site there by −0.12 eV, so that reference depends on its depth or its neighbours.", "With spin, a site in the third atomic layer of GaAs kept a moment, but the metal turned magnetic too. It is given without spin, and so lies somewhat too high."]}, "run_times": ["r²SCAN relaxation in our DFT code, 14 runs (166 atoms): 561 to 1,700 s each on 16 vCPUs (AMD EPYC).", "search of the dopant's sites with the learned potential PET-MAD (166 atoms): 299 s on 16 vCPUs (AMD EPYC).", "r²SCAN single point in our DFT code, 10 runs (166 to 332 atoms): 336 to 1,671 s each on 32 vCPUs (AMD EPYC).", "HSE06 single point in our DFT code, 4 runs (166 atoms): 505 to 633 s each on 32 vCPUs (AMD EPYC).", "r²SCAN single point in our DFT code, 6 runs (166 atoms): 162 to 262 s each on 16 vCPUs (AMD EPYC).", "run in our DFT code that needed a larger machine, 3 runs (166 to 332 atoms): 347 to 511 s each on 32 vCPUs (AMD EPYC).", "run in our DFT code that needed a larger machine, 3 runs (166 to 332 atoms): 248 to 609 s each on 60 vCPUs (AMD EPYC, Intel Xeon).", "HSE06 single point in our DFT code, 2 runs (166 atoms): 396 to 602 s each on 60 vCPUs (AMD EPYC, Intel Xeon).", "r²SCAN relaxation in our DFT code, 3 runs (332 atoms): 941 to 1,176 s each on 32 vCPUs (AMD EPYC).", "r²SCAN single point in our DFT code (332 atoms): 554 s on 60 vCPUs (AMD EPYC).", "r²SCAN band edges of a bulk crystal in our DFT code, 2 runs (2 atoms): 5 to 7 s each on 16 vCPUs (AMD EPYC).", "HSE06 band edges of a bulk crystal in our DFT code (2 atoms): 8 s on 16 vCPUs (AMD EPYC)."]}